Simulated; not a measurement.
{"subject": "Diffusion of one Sn adatom on monolayer WSe₂", "series": ["Adatoms on monolayer WSe₂, in which the adatom changes", "Sn adatoms on free-standing monolayers, in which the monolayer changes"], "substrate": "The cell has W₁₆Se₃₂ and one adatom, in 13.20 × 13.20 Å at 60°, and is 18.8 Å high. The sheet is free-standing, with no atom held, and its unstrained r²SCAN+rVV10 lattice constant is 3.299 Å. The clean slab was relaxed in each semilocal method, also from one random shake, which found nothing lower by over 0.02 eV.", "method": {"r²SCAN+rVV10": "Plane-wave PAW in the DFT code, with a cutoff of 450 eV (the middle of a smooth one), 2 × 2 k-points centred on Γ, Gaussian smearing of 0.01 eV extrapolated to zero, and a dipole correction. Spin is collinear, with a free moment. Each site and saddle is converged to 0.03 eV/Å on DFT's own forces, and each saddle's DFT curvature along its path is negative or nearly zero, unless a doubt says otherwise. Forces had an SCF tolerance of 1e-6 eV an atom, which is looser than the default. Each energy had the default, and the program's search for lower electronic states.", "rev-vdW-DF2": "Converged in the same way at its own lattice constant (+0.2%), with a cutoff of 420 eV. Its points began at r²SCAN+rVV10's, and it had no search of its own for other sites or paths.", "PBEsol": "Converged in the same way at its own lattice constant (-0.9%), with a cutoff of 420 eV. Its points began at r²SCAN+rVV10's, and it had no search of its own for other sites or paths.", "HSE06+D3(BJ)": "Single points on r²SCAN+rVV10's structures, at 420 eV, with the search for lower electronic states. D3 has its published weights, under which its coefficients can jump along a path, so the barriers are HSE06's without it. Only each route's highest saddle was repeated.", "search": "The learned potential PET-MAD-S v1.6.0 and then PET-OMat-S v1.0.0, corrected to this case's 38 r²SCAN+rVV10 points, proposed the structures. From 6 unlike places it found 1 site and traced 1 path between sites. Exchange with the surface's atoms isn't covered. Every energy here is DFT's, but which sites a saddle joins, and the stability of each point in other directions, rest on that corrected potential.", "left_out": "The energies have no zero-point or thermal part, and no spin–orbit coupling. The cell is neutral, and the surface has no defects but those named."}, "known_errors": ["Against 87 measured barriers on flat faces, mostly of metals, r²SCAN+rVV10's median error is 26% (0.08 eV), more often too high than too low, which misses our mark of 20%. Between cases that share an adatom or a substrate and differ by over 0.1 eV, it has the right order in 169 of 186 pairs, with a mean error of 47% of the mean difference. The measurements have errors too, and those of different laboratories sometimes differ severalfold. Only 9 of them aren't on metals (Ge(001), Si(001), TiO2(110), graphene), and there the median error is 31% (0.09 eV), or 26% in PBEsol.", "Against 26 measured adsorption energies of metal atoms, nearly all on metals, r²SCAN+rVV10's median error is 26% (0.53 eV; always guessing the measured median gives 15%), and it binds too strongly in 21. That misses our mark of 10%.", "A harder search from other starts, begun on another potential, was made for 10 random cases of this sort. It changed 1 of 8 barriers by over 0.03 eV (+0.03 eV), and 1 more had a value in only one of the searches. Rearranged structures are only met by chance, and it met one over 0.1 eV below the usual search's lowest in none of those cases. In one its lowest site was 0.4 eV (15%) higher.", "In 5 random cases on sheets, a wider cell changed barriers by a mean of 0.01 eV (2% of their mean size) and at most 0.02 eV, and adsorption energies by a mean of 0.03 eV (1% of their mean size) and at most 0.08 eV. In 1 case the larger cell gave no barrier."], "meanings": "An adsorption energy is from the clean slab and the free atom, and is negative where the atom binds. A barrier for hopping is the highest saddle on the lowest route that was found from the adatom's lowest site to a copy of it, less that site's energy. A structure counts as rearranged, and not as a site, if an atom of the slab has left its place, or if the adatom lies over 2 Å below where it would touch the slab from above (by covalent radii).", "energies_eV": {"barrier for hopping, in the easiest direction": {"r²SCAN+rVV10": 0.339, "rev-vdW-DF2": 0.263, "PBEsol": 0.216, "HSE06": 0.325}, "adsorption energy": {"r²SCAN+rVV10": -0.982, "rev-vdW-DF2": -0.979, "PBEsol": -0.989, "HSE06+D3(BJ)": -1.204}}, "agreement_between_methods": ["The barrier for hopping spans 0.123 eV among these 4 methods, or 43% of their mean size.", "The adsorption energy spans 0.225 eV among these 4 methods, or 22% of their mean size.", "They agree on the sign of each energy that more than one of them gives."], "rates_per_second": {"about": "At 25, 100, 250 and 400 °C, for crossing one copy of that saddle from the site that its barrier counts from, by transition-state theory with no tunnelling or recrossing. Every method takes r²SCAN+rVV10's prefactors, which treat the adatom alone, on a held slab, as a quantum harmonic oscillator. The prefactors haven't been checked against measurements, and an error of 0.1 eV in a barrier changes a rate 49-fold at 25 °C and 5.6-fold at 400 °C.", "hopping, in the easiest direction": {"prefactor": "3.8e11, 3.8e11, 3.8e11, 3.8e11 (from vibrations of 0.5, 0.5 and 3.0 THz at the site, and 1.0 and 2.2 THz across the saddle)", "r²SCAN+rVV10": "7.1e5, 1.0e7, 2.1e8, 1.1e9", "rev-vdW-DF2": "1.4e7, 1.1e8, 1.1e9, 4.1e9", "PBEsol": "8.5e7, 4.6e8, 3.1e9, 9.1e9", "HSE06": "1.2e6, 1.5e7, 2.8e8, 1.4e9", "fastest_over_slowest": "1.2e2, 46, 15, 8.3"}}, "routes_in_r²SCAN+rVV10": {"barrier for hopping, in the easiest direction": "Routes of this height span the whole plane. On the corrected potential one of them has 1 move, of 3.3 Å, and advances by (3.3, 0.0) Å."}, "sites_and_saddles_in_r²SCAN+rVV10": {"lowest site": {"place": "the site above Se", "nearest_neighbours_A": "1 Se at 2.69", "height_over_the_clean_slab's_outermost_atom_A": 2.65, "most_displaced_atom_of_the_slab": "Se, by 0.04 Å", "adatom's_Bader_charge_e": 0.18, "adatom's_Hirshfeld_moment_muB": 1.46, "cell's_moment_muB": 2.0, "highest_filled_and_lowest_empty_level_at_the_sampled_k_points_from_the_vacuum_eV": {"r²SCAN+rVV10": [-4.49, -3.51], "HSE06+D3(BJ)": [-4.58, -3.29]}, "atoms_around_the_adatom_A": "Sn 0.00 0.00 0.00; Se 0.00 0.01 -2.69; Se 1.65 -2.85 -2.65; Se -1.65 -2.85 -2.65; Se 3.30 0.01 -2.65; Se -3.30 0.00 -2.65; Se 1.65 2.87 -2.65; Se -1.65 2.87 -2.65"}, "saddle of the hop": {"energy_over_the_lowest_site_eV": 0.339, "place": "0.9 Å from a hexagon's centre", "nearest_neighbours_A": "2 Se at 2.91", "height_over_the_clean_slab's_outermost_atom_A": 2.42, "most_displaced_atom_of_the_slab": "Se, by 0.02 Å", "adatom's_Bader_charge_e": 0.35, "adatom's_Hirshfeld_moment_muB": 1.17, "cell's_moment_muB": 2.0, "highest_filled_and_lowest_empty_level_at_the_sampled_k_points_from_the_vacuum_eV": {"r²SCAN+rVV10": [-4.0, -3.71], "HSE06+D3(BJ)": [-4.03, -3.45]}, "adatom's_rough_share_of_the_motion_along_the_path": 0.67, "atoms_around_the_adatom_A": "Sn 0.00 0.00 0.00; Se 1.65 -0.07 -2.40; Se -1.65 -0.07 -2.40; Se 0.00 2.79 -2.41; Se 0.00 -2.94 -2.42; W 0.00 -1.04 -4.08"}}, "clean_surface": {"band_edges_on_a_Γ_centred_3x3_mesh_from_the_vacuum_eV": {"r²SCAN+rVV10": [-5.35, -3.64], "HSE06+D3(BJ)": [-5.48, -3.44]}, "the_same_at_the_k_points_of_the_adatom's_runs,_which_can_miss_the_edges": {"r²SCAN+rVV10": [-5.51, -3.41], "HSE06+D3(BJ)": [-5.66, -3.18]}}, "free_atom": {"moment_muB": {"r²SCAN+rVV10": 2.0, "rev-vdW-DF2": 2.0, "PBEsol": 2.0, "HSE06+D3(BJ)": 2.0}, "has_fractional_occupations_in": ["rev-vdW-DF2", "PBEsol"]}, "run_times": ["r²SCAN+rVV10 scan of a sheet's lattice constant in the DFT code (3 atoms): 15 s on 8 vCPUs (AMD EPYC).", "r²SCAN+rVV10 relaxation of a clean slab (48 atoms): 190 s on 16 vCPUs (AMD EPYC).", "search for sites and paths on the learned potential PET-MAD-S v1.6.0 (49 atoms): 77 s on 8 vCPUs (Intel Xeon).", "r²SCAN+rVV10 single points that steer the search in the DFT code, 8 runs (49 atoms): 108 to 400 s each on 16 vCPUs (AMD EPYC 9755, Intel Xeon, Intel Xeon 6975P-C).", "search for sites and paths on the learned potential PET-OMat-S v1.0.0, corrected to the DFT points so far, 4 runs (49 atoms): 49 to 210 s each on 8 vCPUs (AMD EPYC, Intel Xeon).", "r²SCAN+rVV10 points that settle a minimum, and its search for lower states, in the DFT code (49 atoms): 367 s on 16 vCPUs (Intel Xeon).", "r²SCAN+rVV10 points that settle a saddle, and its search for lower states, in the DFT code, 2 runs (49 atoms): 2,366 to 4,599 s each on 16 vCPUs (AMD EPYC, Intel Xeon).", "r²SCAN+rVV10 single point of a clean slab, with the search for lower states, in the DFT code (48 atoms): 168 s on 16 vCPUs (AMD EPYC).", "r²SCAN+rVV10 states of a free atom in the DFT code (1 atoms): 148 s on 8 vCPUs (AMD EPYC).", "r²SCAN+rVV10 single point of a clean slab, for its band edges, in the DFT code (48 atoms): 8 s on one H200.", "r²SCAN+rVV10 single points for the adatom's vibrations in the DFT code, 2 runs (49 atoms): 218 to 227 s each on 16 vCPUs (AMD EPYC).", "rev-vdW-DF2 scan of a sheet's lattice constant in the DFT code (3 atoms): 22 s on 8 vCPUs (AMD EPYC).", "rev-vdW-DF2 relaxation of a clean slab, 2 runs (48 atoms): 28 to 226 s each on 16 vCPUs (Intel Xeon).", "rev-vdW-DF2 single point of a clean slab, with the search for lower states, in the DFT code (48 atoms): 161 s on 16 vCPUs (Intel Xeon).", "rev-vdW-DF2 states of a free atom in the DFT code (1 atoms): 54 s on 8 vCPUs (AMD EPYC).", "rev-vdW-DF2 points that settle a minimum, and its search for lower states, in the DFT code (49 atoms): 160 s on 16 vCPUs (AMD EPYC).", "rev-vdW-DF2 points that settle a saddle, and its search for lower states, in the DFT code (49 atoms): 1,338 s on 16 vCPUs (AMD EPYC).", "PBEsol scan of a sheet's lattice constant in the DFT code (3 atoms): 18 s on 8 vCPUs (AMD EPYC).", "PBEsol relaxation of a clean slab, 2 runs (48 atoms): 20 to 72 s each on 16 vCPUs (AMD EPYC, Intel Xeon).", "PBEsol single point of a clean slab, with the search for lower states, in the DFT code (48 atoms): 121 s on 16 vCPUs (Intel Xeon).", "PBEsol states of a free atom in the DFT code (1 atoms): 70 s on 8 vCPUs (AMD EPYC).", "PBEsol points that settle a minimum, and its search for lower states, in the DFT code (49 atoms): 115 s on 16 vCPUs (AMD EPYC).", "PBEsol points that settle a saddle, and its search for lower states, in the DFT code (49 atoms): 1,901 s on 16 vCPUs (AMD EPYC).", "HSE06+D3(BJ) single point of a clean slab, with the search for lower states, in the DFT code (48 atoms): 1,375 s on 32 vCPUs (AMD EPYC 9755).", "HSE06+D3(BJ) states of a free atom in the DFT code (1 atoms): 107 s on 8 vCPUs (AMD EPYC).", "HSE06+D3(BJ) single point of a clean slab, for its band edges, in the DFT code (48 atoms): 103 s on 32 vCPUs (AMD EPYC 9755).", "HSE06+D3(BJ) single points, with the search for lower states, in the DFT code (49 atoms): 93 s on one H100."]}